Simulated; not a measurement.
{"formula": "CeSbBr6", "space_group": "C2/m", "property": "refractive index and optical absorption", "method": {"name": "r²SCAN+rVV10 by independent particles, moved to HSE06's gap, without excitons, local fields, phonons or spin–orbit coupling", "program": "dft", "known_error": "We have no test on magnets, and in our tests on 54 other crystals with direct gaps over 1.2 eV, it missed the refractive index measured below the gap by 3% on average."}, "notes": ["Spin–orbit coupling, which is left out, splits a partly filled f shell, and may change the gap and this spectrum markedly.", "The onsets share the error of HSE06's gap. We have no test on such magnets, and in our tests on 44 magnetic insulators of 3d metals HSE06 missed the measured gap by 0.7 eV on average.", "Coordinates of k are in the reciprocal axes of the conventional cell.", "The remaining notes are on the crystal's structure and ground state.", "r²SCAN leaves the 4f electron of trivalent Ce at the Fermi level, which can make an insulator a metal. A partly filled 4f shell has several states in r²SCAN, and a calculation can end in one that is up to 0.1 eV per atom above the lowest.", "r²SCAN+rVV10 can choose the wrong magnetic order, or give one to a crystal that really has none."], "caution": "Some of these results are doubtful; see the notes after them.", "values": {"refractive_index_at_long_wavelengths": 2.0, "electronic_permittivity": 3.99, "refractive_index_at_589_nm": 2.05, "refractive_index_at_589_nm_by_polarisation": {"along b": 1.99, "at 52° from a": 2.07, "at 35° from c": 2.1}, "birefringence_at_long_wavelengths": 0.096, "birefringence_at_589_nm": 0.114, "abbe_number": 24, "onset_of_direct_absorption_at_1_per_μm_eV": 4.59, "onset_above_band_gap_eV": 1.41, "onset_of_direct_absorption_at_10_per_μm_eV": 5.09, "direct_absorption_at_589_nm_per_μm": 0, "efficiency_of_an_ideal_solar_cell_0.5_μm_thick_by_direct_absorption_percent": 0.1}, "structure": {"cell": {"a": 7.07, "b": 11.658, "c": 7.054, "beta": 107.04}, "sites": [["Ce", "2a", 0, 0, 0], ["Sb", "2d", 0, 0.5, 0.5], ["Br", "4i", 0.2487, 0, 0.7404], ["Br", "8j", 0.2369, 0.3328, 0.7443]], "relaxed_in": "r²SCAN+rVV10", "starting_structure": "a calculated one from the Alexandria database"}, "ground_state": {"method": "r²SCAN+rVV10", "program": "dft", "energy_above_hull_meV_per_atom": 82, "magnetic_order": "ferromagnetic", "kind_of_order_is_decided_in_this_method": false}, "notes_on_the_results": {"notes": ["Every transition is moved up by 2.21 eV, which makes the least direct gap 3.22 eV, as in HSE06. The band gap in HSE06 is 3.17 eV, and without a phonon or the flip of a spin nothing is absorbed between the two.", "The transition across r²SCAN+rVV10's least direct gap, at a point near k = (0.46, 0, −0.54), is forbidden or nearly so: its Kane energy 2|p|²/m is under 0.01 eV. The first transition at that point whose mean Kane energy is 1 eV or more lies 2.55 eV higher.", "Direct absorption that is under 1 per μm, but can still matter in a thick piece, begins at the least direct gap of 3.22 eV.", "Some polarisation reaches 1 per μm at 4.56 eV, and at 4.99 eV all of them do, a spread of 0.43 eV. The first polarisation lies at 34° from a and the last along b, 90° apart.", "Up to 10 eV, the mean ε₂, smoothed by 0.1 eV, has peaks of 6.0 at 6.1 eV, 7.0 at 7.0 eV and 7.0 at 7.6 eV.", "Sunlight (AM1.5G) offers 1.1 mA/cm² above the band gap of 3.17 eV, of which a film 500 nm thick on a mirror, with no reflection at its front, absorbs 0.0. With only the radiative loss of a perfect absorber with that gap, a film's efficiency would be 0.1%. That is as uncertain as the absorption near the edge.", "The shift exceeds the gap that it corrects, so the strength of the absorption near the edge is uncertain. Where that absorption is strong, the index is uncertain too, even at long wavelengths. In a magnet one shift for all transitions is crude, and those within an ion's own shell, which colour many such crystals, are missing. Local fields would lower the index and the absorption most for light polarised perpendicular to its layers. In our tests on four layered semiconductors, that index less the one within the layers was 0.2 to 0.6 too high, so a large birefringence may be half the real one, and a small one many times too small or of the wrong sign. If p, d or f levels of Sb form a band edge, spin–orbit coupling mixes them, which can brighten a weak or forbidden transition, though not one that parity forbids, and can shrink the spread between polarisations. r²SCAN+rVV10 misplaces the f levels of Ce, so the transitions from or to them are unreliable.", "The remaining notes are on the crystal's structure and ground state.", "The magnetic order is undecided, since the lowest states are too close to rank with confidence.", "The magnetic order is in doubt, since the runs that ranked the orders may have filled the orbitals differently.", "Beside the open 4f shell of trivalent Ce, the gap in r²SCAN+rVV10 usually opens at the 4f levels, and one of this size was typically a third of HSE06's in our tests."]}, "run_times": {"this_property": ["HSE06 single point with band energies (8 atoms, 3×3×3 k-mesh, bands at 6 k-points, spin-polarised): 97 s on 16 vCPUs (AMD EPYC).", "r²SCAN+rVV10 single point with independent-particle optics, 2 runs (8 atoms, 160 k-points, spin-polarised): 89 s (1 k-point for the optics, 26 empty bands) and 3.2 min (60 empty bands, k·p interpolation between the k-points) on 16 vCPUs (Intel Xeon).", "Together these used 1.7 vCPU-hours."]}}